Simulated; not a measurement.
{"formula": "PbTaSe2", "space_group": "P-6m2", "property": "relaxed structure and ground state", "method": {"name": "PBE+D3", "program": "dft", "in_general": "The crystal is relaxed with density functional theory in a plane-wave PAW code, using PBE+D3, with spin. That is PBE, a GGA functional, with the D3(BJ) correction for dispersion forces. DFT starts from a learned potential's guess (PET-MAD or PET-OMat) where that lies near the starting structure, and from the starting structure too where the guess goes far. A few collinear magnetic orders are tried wherever a moment survives, and the relaxation keeps the starting symmetry unless such an order lowers it. All this is at 0 K, for perfectly ordered crystals, without zero-point energy, spin–orbit coupling or a Hubbard U."}, "structure": {"cell": {"a": 3.428, "c": 9.361}, "sites": [["Pb", "1a", 0, 0, 0], ["Ta", "1d", "1/3", "2/3", 0.5], ["Se", "2g", 0, 0, 0.322]], "relaxed_in": "PBE+D3", "starting_structure": "a measured one from the Crystallography Open Database", "before_relaxation": {"space_group": "P-6m2", "cell": {"a": 3.44, "c": 9.35}, "sites": [["Pb", "1a", 0, 0, 0], ["Ta", "1d", "1/3", "2/3", 0.5], ["Se", "2g", 0, 0, 0.31]]}}, "values": {"volume_Å3_per_atom": 23.82, "density_g_per_cm3": 9.52, "formation_energy_eV_per_atom": -0.67, "band_gap_eV": 0.0, "magnetic_order": "none"}, "measured": ["Measured at an unlisted temperature: a = 3.440 Å and c = 9.350 Å (Physica B and C (Netherland) 99, 121, 1980; COD 1537921). The relaxed volume is 0.6% smaller. In the measured cell, the relaxed fractional coordinates put every atom within 0.12 Å of its measured place. One Pb atom's 2 nearest Se in the measured crystal lie at a mean of 2.90 Å, and in the relaxed one the same atoms lie at a mean of 3.01 Å. Either the calculation or the measurement may be at fault, since published coordinates are often much less sure than the cell."], "notes_on_the_results": {"notes": ["Relaxed PbTaSe₂: space group P-6m2, 4 atoms in the primitive cell, 23.82 Å³ per atom, 9.52 g/cm³", "Neighbours: Pb has 2 Se at 3.01 Å (180° apart) and 6 Pb at 3.43 Å. Ta has 6 Se at 2.59 Å and 6 Ta at 3.43 Å [TaSe₆ trigonal prism]. Se has 3 Ta at 2.59 Å and 1 Pb at 3.01 Å.", "DFT ends in this structure both from the starting structure and from a learned potential's guess.", "Formation energy: −0.670 eV per atom, from fcc Pb (space group Fm-3m), bcc Ta (space group Im-3m) and trigonal Se (space group P3_121).", "Magnetism: no moments. No lower state came from starting with parallel spins.", "Band gap (PBE+D3): none, so it is a metal. The density of states at the Fermi level, averaged over about 0.1 eV, is 0.47 per eV per atom."]}, "run_times": {"this_calculation": ["PBE+D3 single point, 5 runs (4 atoms): from 5 s (147 k-points, spin-polarised) to 7 s (400 k-points, spin-polarised, light settings) on 4 vCPUs (AMD EPYC), summing to 28 s.", "PBE+D3 relaxation, 3 runs (4 atoms): from 6 s (192 k-points, 5 steps) to 18 s (2,527 k-points, 4 steps) on 4 vCPUs (AMD EPYC), summing to 33 s.", "PBE+D3 single point with band energies (4 atoms, 720 k-points, bands at 184 k-points): 11 s on 4 vCPUs (AMD EPYC).", "s-dftd3, D3 dispersion energies at several volumes (4 atoms): 1 s on 4 vCPUs (Intel Xeon).", "Together these used 4.9 vCPU-minutes."]}}